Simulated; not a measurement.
{"formula": "CaAg4In2", "space_group": "R-3m", "property": "orbital make-up of the electronic states", "method": {"name": "r²SCAN, with Löwdin's projections of the states", "program": "our DFT code", "known_error": "In our tests on 61 crystals, our DFT code and VASP agreed within 0.05 eV on a centre and 1 point on a share nine times in ten, but another choice of orbitals often changes a share by 10 to 60% of itself, and typically moves a centre by 0.1 eV, or by 0.3 for an early metal's d and 0.7 for a metal's p."}, "notes": ["Our DFT code projects the states on free atoms' orbitals, made orthogonal by Löwdin's method, and our own script averages over energy, so counts and shares are approximate.", "A shell's centre is the mean energy of the middle 80% of its filled states, over all its element's atoms, and its marks are the means around their 10% and 90% points. Its count includes its share of the bonds, so a formally empty shell has one too.", "Energies are from the Fermi level, and states are counted down to −12 eV, or −17 for In 5s and In 5p. A shell may have gaps between its marks, so its centre is a mean and needn't be a level. Weight in a distant band can pull a mark far out, and the centre too.", "Densities of states are of both spins, and are converged to about 5%, except beside narrow peaks and in dips. Those at the Fermi level are averaged over about 0.1 eV, so beside a steep edge they take in its tail.", "The rest of the states lies in shells that aren't named, such as most elements' outer s, or in no orbital, as between the atoms. Most metals' empty p shells aren't projected on, so their neighbours' counts and shares take in part of that weight.", "The empty d shell of Ca is projected on for the shares, and not for the counts.", "The d shell of Ca is wide enough to take in part of the neighbours' states, so its weight at the Fermi level can be too high.", "These states are calculated without spin–orbit coupling, which would split In 5p."], "values": {"filled_shells": {"Ag 4d": {"electrons_per_atom": 9.8, "centre_eV": -4.98, "lower_mark_eV": -6.0, "upper_mark_eV": -4.0}, "In 5s": {"electrons_per_atom": 1.5, "centre_eV": -5.59, "lower_mark_eV": -7.6, "upper_mark_eV": -1.6}, "In 5p": {"electrons_per_atom": 2.7, "centre_eV": -2.31, "lower_mark_eV": -5.7, "upper_mark_eV": -0.4}}, "states_at_the_fermi_level_per_eV_per_atom": 0.35, "mean_states_per_eV_per_atom_in_ranges_from_the_fermi_level": {"−1.5 to 0 eV": 0.36, "−0.3 to 0 eV": 0.34, "0 to 0.3 eV": 0.42, "0 to 1.5 eV": 0.38}, "shares_at_the_fermi_level_percent": {"In 5p": 54, "Ca 3d": 16, "Ag 4d": 8, "In 5s": 4, "the rest": 18}, "states_at_the_fermi_level_per_eV_per_atom_of_its_element": {"Ca 3d": 0.4, "Ag 4d": 0.049, "In 5s": 0.052, "In 5p": 0.66}}, "structure": {"cell": {"a": 4.735, "c": 23.67}, "sites": [["Ca", "3a", 0, 0, 0], ["Ag", "6c", 0, 0, 0.1371], ["Ag", "6c", 0, 0, 0.4365], ["In", "6c", 0, 0, 0.2568]], "relaxed_in": "r²SCAN", "starting_structure": "a calculated one from the Alexandria database"}, "ground_state": {"method": "r²SCAN", "program": "our DFT code", "energy_above_hull_meV_per_atom": 93, "magnetic_order": "none"}, "notes_on_the_results": {"notes": ["Within 1.5 eV of the Fermi level the density of states, per eV and atom and averaged over about 0.1 eV, is highest (0.47) at +0.35 eV. It stays above half of that from −2.78 to +1.48 eV, which reaches beyond those 1.5 eV. Within 1.5 eV of the Fermi level it is lowest (0.23) at the upper end of that range."]}, "run_times": {"this_property": ["Our DFT code, r²SCAN single point with density of states, 2 runs (7 atoms, 9×9×9 k-mesh, 16×16×16 k-mesh for the density of states): 19 to 22 s each on 16 vCPUs (AMD EPYC).", "Of these, the runs added for the analysis of the shells (methods run: r²SCAN) used 5.1 vCPU-minutes.", "Of these, the runs added for the analysis of the Fermi level (methods run: r²SCAN) used 5.9 vCPU-minutes.", "A calculation may also rest on runs that weren't added for it."]}}